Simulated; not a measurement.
{"formula": "BaScZn4", "space_group": "P6/mmm", "property": "orbital make-up of the electronic states", "method": {"name": "r²SCAN, with Löwdin's projections of the states", "program": "our DFT code", "known_error": "In our tests on 61 crystals, our DFT code and VASP agreed within 0.05 eV on a centre and 1 point on a share nine times in ten, but another choice of orbitals often changes a share by 10 to 60% of itself, and typically moves a centre by 0.1 eV, or by 0.3 for an early metal's d and 0.7 for a metal's p."}, "notes": ["Our DFT code projects the states on free atoms' orbitals, made orthogonal by Löwdin's method, and our own script averages over energy, so counts and shares are approximate.", "A shell's centre is the mean energy of the middle 80% of its filled states, over all its element's atoms, and its marks are the means around their 10% and 90% points. Its count includes its share of the bonds, so a formally empty shell has one too.", "In our tests against measurement (in arXiv:1505.05245 and arXiv:2007.11150), r²SCAN put the d states of Zn and Cd 1.6 to 3.2 eV too high.", "Energies are from the Fermi level, and states are counted down to −17 eV. A shell may have gaps between its marks, so its centre is a mean and needn't be a level. Weight in a distant band can pull a mark far out, and the centre too.", "Densities of states are of both spins, and are converged to about 5%, except beside narrow peaks and in dips. Those at the Fermi level are averaged over about 0.1 eV, so beside a steep edge they take in its tail.", "The empty d shell of Ba is projected on for the shares, and not for the counts.", "The d shells of Ba and Sc are wide enough to take in part of the neighbours' states, so their weight in the filled states and at the Fermi level can be too high.", "These states are calculated without spin–orbit coupling, which would split Ba 5p."], "caution": "Some of these results are doubtful; see the notes after them.", "structure": {"cell": {"a": 4.441, "c": 7.823}, "sites": [["Ba", "1a", 0, 0, 0], ["Sc", "1b", 0, 0, 0.5], ["Zn", "4h", "1/3", "2/3", 0.326]], "relaxed_in": "r²SCAN", "starting_structure": "a guess, made by putting other elements into another crystal's structure, and relaxing or resizing it with learned potentials"}, "values": {"filled_shells": {"Ba 5p": {"electrons_per_atom": 6.0, "centre_eV": -14.03, "lower_mark_eV": -14.3, "upper_mark_eV": -13.9}, "Sc 3d": {"electrons_per_atom": 2.3, "centre_eV": -1.6, "lower_mark_eV": -5.4, "upper_mark_eV": -0.2}, "Zn 3d": {"electrons_per_atom": 10.0, "centre_eV": -7.22, "lower_mark_eV": -7.6, "upper_mark_eV": -6.8}}, "states_at_the_fermi_level_per_eV_per_atom": 0.46, "mean_states_per_eV_per_atom_in_ranges_from_the_fermi_level": {"−1.5 to 0 eV": 0.55, "−0.3 to 0 eV": 0.66, "0 to 0.3 eV": 0.48, "0 to 1.5 eV": 0.54}, "shares_at_the_fermi_level_percent": {"Sc 3d": 34, "Ba 5d": 24, "Zn 3d": 1, "the rest": 42}, "states_at_the_fermi_level_per_eV_per_atom_of_its_element": {"Ba 5d": 0.66, "Sc 3d": 0.92, "Zn 3d": 0.005}}, "ground_state": {"method": "r²SCAN", "program": "our DFT code", "energy_above_hull_meV_per_atom": 0, "magnetic_order": "none"}, "notes_on_the_results": {"notes": ["Within 1.5 eV of the Fermi level the density of states, per eV and atom and averaged over about 0.1 eV, is highest (0.89) at −0.50 eV. It stays above half of that from −0.93 to +0.03 eV. Within 1.5 eV of the Fermi level it is lowest (0.29) at −1.15 eV.", "The rest of the states lies in shells that aren't named, such as most elements' outer s, or in no orbital, as between the atoms. At the Fermi level it is so large that the named shells are a poor description. Most metals' empty p shells aren't projected on, so their neighbours' counts and shares take in part of that weight."]}, "run_times": {"this_property": ["Our DFT code, r²SCAN single point with density of states, 2 runs (6 atoms, 405 k-points, 2,601-point k-mesh for the density of states): 21 to 22 s each on 4 vCPUs (AMD EPYC).", "Of these, the runs added for the analysis of the shells (methods run: r²SCAN) used 84 vCPU-seconds.", "Of these, the runs added for the analysis of the Fermi level (methods run: r²SCAN) used 88 vCPU-seconds.", "A calculation may also rest on runs that weren't added for it."]}}